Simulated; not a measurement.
{"formula": "LaIr3Pd2", "space_group": "P6/mmm", "property": "band gap", "method": {"name": "HSE06, without phonons or spin–orbit coupling", "program": "dft", "known_error": "In our tests HSE06 closed several narrow gaps, of up to 0.3 eV, and an optical one of 0.75 eV. A zero can also be false where the real crystal has a lower symmetry."}, "structure": {"cell": {"a": 5.308, "c": 4.388}, "sites": [["La", "1a", 0, 0, 0], ["Ir", "3g", 0.5, 0, 0.5], ["Pd", "2c", "1/3", "2/3", 0]], "relaxed_in": "r²SCAN", "starting_structure": "a calculated one from the Alexandria database"}, "values": {"band_gap_eV": 0.0, "band_gap_with_spin_orbit_eV": null}, "ground_state": {"method": "r²SCAN", "program": "dft", "energy_above_hull_meV_per_atom": 56, "band_gap_eV": 0.0, "band_gap_with_spin_orbit_eV": 0.0, "magnetic_order": "none"}, "notes_on_the_results": {"notes": ["HSE06 with spin–orbit coupling wasn't run, since so plain a metal would have no gap with it either."]}, "run_times": {"this_property": ["HSE06 single point with band energies (6 atoms, 150 k-points, bands at 9 k-points): 32 s on 16 vCPUs (AMD EPYC)."]}}